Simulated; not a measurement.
{"step": "Ni(iPr-amd)2* + H* → Ni(iPr-amd)* + HiPr-amd*", "abbreviations": {"HiPr-amd": "N,N'-diisopropylacetamidine, C8H18N2", "iPr-amd": "N,N'-diisopropylacetamidinate, C8H17N2"}, "face": "δ-Ni₂Si(100)", "about": "Part of a network of reactions for the thermal atomic layer deposition of Ni2Si on itself. The slab was cut from the crystal at rev-vdW-DF2's lattice (a = 5.016, b = 3.715, c = 7.040 Å), and is 6.9 Å thick, with its lowest 44% of atoms held and Ni outermost. In rev-vdW-DF2 it had the lowest surface energy, by only 1 to 3%, of 57 endings of 9 low-index faces that aren't polar, each in its smallest cell, at chemical potentials midway between those of the film's equilibria with its two neighbouring solids. In rev-vdW-DF2's tests of this slab with Cl, CO and an adatom, a finer k-mesh than the energies' moved an energy of adsorption by up to 0.007 eV (0.5%), a wider cell (where the site was the same) by 0.009 eV (0.7%), and more held layers by 0.07 eV (5.0%), where the percentages are of those energies' mean size. The film is taken to be this form of the crystal, though it may grow in another, or be amorphous.", "method": "Plane-wave PAW DFT in our DFT code. rev-vdW-DF2 made the structures and vibrations, from starts that learned potentials proposed, and r²SCAN+rVV10, optB88-vdW and RPBE are single points on those structures. optB88-vdW is close kin to rev-vdW-DF2, so their agreement shows little, and RPBE has no dispersion, so it binds large fragments too weakly. A star marks what is adsorbed. Each fragment is alone in its cell on a clean face, where a film that grows is crowded and rough. Energies are electronic, with no zero-point energy unless they say so. The slab is Ni72Si36, with its lowest 48 atoms held, in a cell of 1.57 nm² by 25 Å, with a dipole correction. Its k-mesh is 2×2 shifted for structures and 2×2 shifted for energies, which are extrapolated from a Gaussian smearing of 0.2 eV. Each energy had a search for lower electronic states. rev-vdW-DF2's also tested for a magnet, and the other methods have spin only where it found one. Wavenumbers are with the slab held still, so by the reduced mass the stretch of a bond to one of its atoms is too low, by up to about half where that atom is much the lighter. Reactants and products are each at their lowest found, and apart, from runs that aren't among those timed here. For a metal complex that any cycle doses, a whole silane, H2, O2, O3 and N2O, that is only among the forms in which it lands from the gas. Atoms count as bonded within 1.22 times the sum of their covalent radii plus 0.1 Å, and hollows of different stacking aren't told apart.", "search": "The learned potential PET-MAD began 64 scans, and refined the lowest. Another learned potential climbed from 32 copies of the lowest tops. DFT tried 1 of the lowest paths, and a lower one may exist. Moves between sites and conformers are taken to be faster than the step. One calculator jumped between all these structures, which is the likely cause of any warning on its trajectory's energy.", "known_errors": ["Against 15 barriers of small molecules on Ru, Rh, Ir and NiAl, derived from measurements (three are those of functionals that match molecular beams, one of them RPBE), the mean absolute error was 0.41 eV (46% of the mean size) in rev-vdW-DF2, 0.50 (55%) in r²SCAN+rVV10, 0.35 (39%) in optB88-vdW and 0.16 (18%) in RPBE. On average rev-vdW-DF2 put the 7 from the gas 0.56 eV (77%) too low, the 5 splittings on the surface 0.29 eV (31%) too low and the 3 recombinations 0.28 eV (22%) too high. In rev-vdW-DF2, 29 differences between them of over 0.2 eV (0.87 on average) were 58% off, and 86% had the right sign. So rev-vdW-DF2 missed our pass mark (0.2 eV and 25%, with differences under 50% off and 85% right in sign). RPBE met it. Trends between faces are barely tested. No measured case had a halogen, a precursor or a large ligand, or was on Mo or a silicide.", "In all 26 whole reactions that were checked against tabulated enthalpies (of metal halides, carbonyls and RuO₄), all four methods put the way from the gaseous precursor to the film too far uphill, by a mean 1.6 to 1.9 eV a molecule (47% to 57% of the mean size). Their spread doesn't show this error, and how it's shared among the steps is unknown.", "A random 162 steps were searched again on PET-MAD alone, about three times as hard and from another seed. In rev-vdW-DF2 its top was over 0.1 eV lower (about 14% of a typical barrier) in 24, and that much higher in 11. Only 10 of the lower ones were converged saddles that lead to the products, and those were at most 0.5 eV lower.", "As a test of the program alone, VASP made r²SCAN+rVV10 single points on the same structures for 1099 steps of smaller fragments without spin. Its barriers differed from our DFT code's by a mean 0.004 eV (0.6% of their mean size), and by at most 0.03."], "outcome": "On the lowest proposed path DFT couldn't converge this step's saddle, so the barrier is only an estimate, which may be too high or too low. The top is no stationary point: DFT relaxed it with its reacting coordinates held where PET-MAD's path was highest, and with springs on any other bond within the adsorbate that was about to part. Its distances from the slab were held too, as a first relaxation slid away from that point or was otherwise unsound. ", "reaction_energy_eV": {"rev-vdW-DF2": -1.86, "r²SCAN+rVV10": -1.86, "optB88-vdW": -1.7, "RPBE": -1.98, "range": "0.28 eV, 15% of their mean size (0.16 eV without RPBE)", "signs": "agree"}, "in_rev-vdW-DF2": {"apart": {"Ni(iPr-amd)2*": "N to 1 Ni (×2)", "H*": "H to 2 Ni", "Ni(iPr-amd)*": "Ni to 4 Ni and 3 Si; N to 1 Ni and 1 Si", "HiPr-amd*": "N to 1 Ni (×2)"}, "at_the_top": {"bonds_to_the_slab_Å": {"Ni1–Si(s)": [2.16], "Ni1–Ni(s)": [2.48, 2.52, 2.54, 2.75], "N7–Ni(s)": [1.97], "N18–Ni(s)": [2.04], "H32–Ni(s)": [1.82], "N45–Ni(s)": [1.9], "H56–Ni(s)": [1.64]}, "own_bonds_Å": {"C2–C6": 1.51, "N7–C8": 1.46, "C8–H9": 1.15, "C8–C10": 1.53, "C8–C14": 1.53, "Ni1–N18": 1.91, "C6–N18": 1.39, "N18–C19": 1.5, "C19–C21": 1.52, "C19–C25": 1.53, "C29–C33": 1.53, "C33–N34": 1.28, "N34–C35": 1.47, "C35–C37": 1.53, "C35–C41": 1.53, "C33–N45": 1.41, "N45–C46": 1.46, "C46–C48": 1.53, "C46–C52": 1.54, "Ni1–H56": 1.57}, "bader_charge_e": -0.79, "bader_charges_e": {"Ni1": 0.09, "C2": 0.01, "C6": 0.91, "N7": -1.09, "C8": 0.35, "C10": 0.02, "C14": 0.02, "N18": -1.04, "C19": 0.32, "C21": -0.0, "C25": 0.01, "C29": -0.05, "C33": 1.03, "N34": -1.1, "C35": 0.36, "C37": 0.01, "C41": 0.02, "N45": -0.98, "C46": 0.38, "C48": 0.02, "C52": 0.01}, "work_function_eV": {"clean": 4.96, "with_it": 3.88}, "d_band_centre_of_the_bonded_atoms_when_clean_eV": -1.46, "largest_move_of_a_slab_atom_Å": 0.53}}, "notes": ["Ni(iPr-amd)2* is taken as it lands from the gas, with no full bond from its Ni to the slab. A form with one may be much lower, and may be the one in which it lands on another face.", "Whatever has over nine atoms other than H is in a wider cell than the rest. Each energy is taken against its own cell's clean slab."], "run_times": ["a search for a fragment's poses with the learned potential PET-MAD (163 atoms): 4,094 s on 16 vCPUs (Intel Xeon).", "a search for a step's saddles with the learned potential PET-MAD (164 atoms): 7,390 s on 16 vCPUs (AMD EPYC).", "rev-vdW-DF2 search for a saddle and its ends in our DFT code, with the learned potential PET-MAD choosing the steps (164 atoms): 5,424 s on 16 vCPUs (Intel Xeon).", "rev-vdW-DF2 relaxation of a slab in our DFT code (108 atoms): 70 s on 16 vCPUs (AMD EPYC).", "rev-vdW-DF2 single point on a slab in our DFT code, with a search for lower electronic states, 3 runs (108 to 164 atoms): 65 to 739 s each on 16 vCPUs (AMD EPYC).", "r²SCAN+rVV10 single point on a slab in our DFT code, with a search for lower electronic states, 2 runs (108 to 164 atoms): 272 to 311 s each on 16 vCPUs (AMD EPYC).", "optB88-vdW single point on a slab in our DFT code, with a search for lower electronic states, 2 runs (108 to 164 atoms): 76 to 81 s each on 16 vCPUs (AMD EPYC, Intel Xeon).", "RPBE single point on a slab in our DFT code, with a search for lower electronic states, 2 runs (108 to 164 atoms): 63 to 70 s each on 16 vCPUs (AMD EPYC).", "searches for saddles and their ends with a learned potential, and not DFT (164 atoms): 40 s on one shared H100.", "rev-vdW-DF2 relaxation of a held top in our DFT code, with the learned potential PET-MAD choosing the steps (164 atoms): 158 s on 16 vCPUs (AMD EPYC).", "rev-vdW-DF2 force constants of an adsorbate by finite differences in our DFT code, 10 runs (164 atoms): 994 to 3,563 s each on 16 vCPUs (AMD EPYC, Intel Xeon)."]}